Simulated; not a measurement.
{"formula": "Na2ZnPo2", "space_group": "Ibam", "property": "effective masses", "method": {"name": "r²SCAN+rVV10 without spin–orbit coupling or phonons, as the bare bands' conductivity masses, averaged over each edge's carriers at 300 K", "program": "The DFT code and BoltzTraP2 26.3.1", "known_error": "In our tests on two lead chalcogenides, of whose gaps spin–orbit coupling takes much, masses without it were about four times the measured ones or more."}, "notes": ["A carrier's mass is the harmonic mean over directions.", "The distance to the next band is the least at one k-point, among the states within 0.1 eV of the edge.", "The remaining notes are on the crystal's structure and ground state.", "Nearly all the compounds of Po from which the hull is built are copies of like elements' compounds, so a missing competing phase is likelier than usual.", "Without spin–orbit coupling, the gap in r²SCAN+rVV10 of a compound of Pb, Bi or Po can be far wider than the real one, as it is in PbTe and Bi₂Te₃.", "With spin–orbit coupling a gap in r²SCAN+rVV10 is usually too narrow, so it needn't be nearer the real one than the gap without."], "caution": "Some of these results are doubtful; see the notes after them.", "structure": {"cell": {"a": 6.992, "b": 12.949, "c": 6.672}, "sites": [["Na", "8j", 0.1789, 0.3718, 0], ["Zn", "4a", 0, 0, 0.25], ["Po", "8j", 0.2165, 0.1239, 0]], "relaxed_in": "r²SCAN+rVV10", "starting_structure": "a calculated one, made by putting other elements into a structure from the Materials Project or the Crystallography Open Database, with its cell estimated from like compounds, by learned potentials and a fit to DFT's volumes"}, "values": {"electron_mass_mₑ": 0.14, "electron_masses_by_direction_mₑ": {"along c": 0.13, "along a": 0.14, "along b": 0.14}, "electron_density_of_states_mass_mₑ": 0.13, "effective_density_of_conduction_states_at_300_K_per_cm3": 1.2e+18, "conduction_bottom_at": "Γ", "distance_to_the_next_conduction_band_eV": 0.88, "hole_mass_mₑ": 0.85, "hole_masses_by_direction_mₑ": {"along b": 0.77, "along a": 0.9, "along c": 0.91}, "hole_density_of_states_mass_mₑ": 1.7, "effective_density_of_valence_states_at_300_K_per_cm3": 5.5e+19, "valence_top_at": "Γ", "distance_to_the_next_valence_band_eV": 0.0}, "ground_state": {"method": "r²SCAN+rVV10", "program": "dft", "energy_above_hull_meV_per_atom": 0, "magnetic_order": "none"}, "notes_on_the_results": {"notes": ["Spin–orbit coupling, which is left out, takes much of HSE06's gap, so the real masses may be far from these, and even several times lighter."]}, "run_times": {"this_property": ["r²SCAN+rVV10 single point with band energies (10 atoms, 32 k-points, bands at 38 k-points): 69 s on 4 vCPUs (Intel Xeon).", "r²SCAN+rVV10 single point with band energies, 5 runs (10 atoms, 32 k-points): from 18 s (bands at 150 k-points) to 35 s (bands at 320 k-points) on 16 vCPUs, summing to 2.1 min.", "BoltzTraP2, band interpolation and Boltzmann transport (10 atoms, 4 bands, 641 irreducible k-points): 18 s on 4 vCPUs (Intel Xeon).", "Together these used 40 vCPU-minutes."]}}